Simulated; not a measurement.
{"formula": "InGaO3", "space_group": "P6_3/mmc", "property": "relaxed structure and ground state", "method": {"name": "revPBE", "program": "dft", "in_general": "The crystal is relaxed with density functional theory in a plane-wave PAW code, using revPBE, a GGA functional, with spin. DFT starts from a learned potential's guess (PET-MAD or PET-OMat) where that lies near the starting structure, and from the starting structure too where the guess goes far. A few collinear magnetic orders are tried wherever a moment survives, and the relaxation keeps the starting symmetry unless such an order lowers it. All this is at 0 K, for perfectly ordered crystals, without zero-point energy, spin–orbit coupling, a Hubbard U or long-range dispersion forces."}, "structure": {"cell": {"a": 3.385, "c": 12.296}, "sites": [["In", "2a", 0, 0, 0], ["Ga", "2c", "1/3", "2/3", 0.25], ["O", "2b", 0, 0, 0.25], ["O", "4f", "1/3", "2/3", 0.0872]], "relaxed_in": "revPBE", "starting_structure": "a measured one from the Crystallography Open Database", "before_relaxation": {"space_group": "P6_3/mmc", "cell": {"a": 3.31, "c": 12.039}, "sites": [["In", "2a", 0, 0, 0], ["Ga", "2c", "1/3", "2/3", 0.25], ["O", "2b", 0, 0, 0.25], ["O", "4f", "1/3", "2/3", 0.0861]]}}, "values": {"volume_Å3_per_atom": 12.2, "density_g_per_cm3": 6.33, "formation_energy_eV_per_atom": -1.537, "band_gap_eV": 1.27, "least_direct_gap_eV": 1.48, "magnetic_order": "none"}, "measured": ["Measured at an unlisted temperature: a = 3.310 Å and c = 12.039 Å (Shannon and Prewitt, Journal of Inorganic and Nuclear Chemistry 30, 1389, 1968; COD 4031807). The relaxed volume is 6.8% larger. In the measured cell, the relaxed fractional coordinates put every atom within 0.02 Å of its measured place."], "notes_on_the_results": {"notes": ["Relaxed InGaO₃: space group P6_3/mmc, 10 atoms in the primitive cell, 12.20 Å³ per atom, 6.33 g/cm³", "Neighbours: In has 6 O at 2.23 Å [InO₆ octahedron, angles 81 to 99°]. Ga has 5 O (3 at 1.95 and 2 at 2.00 Å) [GaO₅ trigonal bipyramid]. O1 has 3 Ga at 1.95 Å. O2 has 1 Ga at 2.00 Å and 3 In at 2.23 Å. The shortest In–In distance is 3.38 Å, Ga–Ga 3.38 Å and In–Ga 3.64 Å.", "Formation energy: −1.537 eV per atom, from tetragonal In (space group I4/mmm), α-Ga (space group Cmce) and O₂ molecules.", "Magnetism: no moments survive from a start with parallel spins.", "Band gap (revPBE): 1.27 eV, indirect, from a point near k = (0.25, 0, 0) to Γ. The least direct gap is 1.48 eV, at Γ. Here k is in the reciprocal axes of the conventional cell."]}, "run_times": {"this_calculation": ["revPBE single point, 2 runs (10 atoms): 6 s (98 k-points, spin-polarised) and 6 s (363 k-points) on 4 vCPUs (AMD EPYC).", "revPBE relaxation (10 atoms, 98 k-points, 6 steps): 7 s on 4 vCPUs (AMD EPYC).", "revPBE single point with band energies, 2 runs (10 atoms, 98 k-points): 4 s (bands at 13 k-points) and 7 s (bands at 58 k-points) on 4 vCPUs (AMD EPYC).", "Together these used 2.0 vCPU-minutes."]}}